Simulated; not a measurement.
{"formula": "Ti3Sn", "space_group": "Pm-3m", "property": "magnetic ground state among collinear orders", "method": {"name": "r²SCAN", "program": "dft", "known_error": "On metals with no moment on V to Ni or in an f shell in our tests, it told rightly whether a magnet has a net moment or is an antiferromagnet in 4 of 7, gave moments to 7 of 18 that have no magnetic order, and made weak magnets' moments several times too large."}, "notes": ["The moments are spins alone, and a site's is that within a sphere whose radius is about 0.4 of its atom's shortest bond.", "The values with spin–orbit coupling rest on a further run, with no atom moved and the spins started along c. All the others leave it out.", "A real form can lie above another if it is made at high pressure or temperature. DFT can also misrank two forms, as r²SCAN puts rutile above anatase, and hcp Co above bcc.", "r²SCAN can give a metal moments that are too large, or that the real one lacks, and can choose the wrong order."], "caution": "Some of these results are doubtful; see the notes after them.", "structure": {"cell": {"a": 4.192}, "sites": [["Ti", "3c", 0, 0.5, 0.5], ["Sn", "1a", 0, 0, 0]], "relaxed_in": "r²SCAN", "starting_structure": "a calculated one from the Materials Project"}, "values": {"magnetic_order": "ferromagnetic", "kind_of_order_is_decided_in_this_method": true, "net_moment_μB_per_formula_unit": 3.99, "magnetisation_T": 0.63, "site_moments_μB": {"Ti": 1.07, "Sn": -0.06}, "spin_polarisation_at_fermi_level_percent": -54, "with_spin_orbit": {"sizes_of_spin_moments_μB": {"Ti": 1.07}, "net_spin_moment_μB_per_formula_unit": 3.99}, "without_it_on_the_same_k_points": {"sizes_of_spin_moments_μB": {"Ti": 1.07}, "net_spin_moment_μB_per_formula_unit": 3.99}, "list_of_orders": [{"order": "parallel spins", "energy_meV_per_magnetic_atom": 0}, {"order": "spins opposed in half of the Ti–Ti pairs at 2.96 Å and all at 4.19 Å (0.7 μB on Ti)", "energy_meV_per_magnetic_atom": 16.6}, {"order": "spins opposed in 1/4 of the Ti–Ti pairs at 2.96 Å and half at 4.19 Å", "energy_meV_per_magnetic_atom": 22}, {"order": "spins opposed in all of the Ti–Ti pairs at 2.96 Å and 1/3 at 4.19 Å (0.5 μB on only 2/3 of the Ti)", "energy_meV_per_magnetic_atom": 23}]}, "ground_state": {"method": "r²SCAN", "program": "dft", "energy_above_hull_meV_per_atom": 41}, "notes_on_the_results": {"notes": ["By their coarse meshes of k-points, the list's energies can be several meV off.", "The polarisation is averaged over about 0.1 eV, and is negative since it favours the minority spin.", "The crystal lies 41 meV per atom above another structure of this formula, one built by analogy in space group Pm-3n.", "This is the lowest state found from seven collinear starts. The list's distances and energies, per Ti, are from rougher runs with fewer k-points, on the structure relaxed from parallel spins. With the two compared states relaxed and with the full k-points, the best other state lies 15.3 meV per Ti higher. The list leaves out further states, from +23 up."]}}